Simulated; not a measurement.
{"title": "A matched pair for the selective deposition of HfO₂: Hf(NO₃)₄, with SiMe₂(NMe₂)₂ as the inhibitor, on Cu(111) and on HfO₂", "precursor": "Hf(NO₃)₄ [tetrakis(nitrato)hafnium]", "inhibitor": "SiMe₂(NMe₂)₂ [bis(dimethylamino)dimethylsilane]", "co-reactant": "H₂O [water]", "series": ["Selective deposition: each precursor, after SiMe₂(NMe₂)₂ [bis(dimethylamino)dimethylsilane], on two surfaces. The first is bare Cu(111), and the second is amorphous HfO₂ with 6.7 OH per nm²", "Selective deposition: Hf(NO₃)₄ [tetrakis(nitrato)hafnium], after each inhibitor, on two surfaces. The first is bare Cu(111), and the second is amorphous HfO₂ with 6.7 OH per nm²"], "method": "Plane-wave PAW DFT, on periodic slabs. Learned potentials quenched any glass and proposed the poses and paths, and r²SCAN+rVV10 refined the lowest, so it gives the structures, bond lengths and charges. The other functionals' energies are single points on those structures, with hybrids only where the slab has a gap. A lower pose or path may exist, and only a few sorts of first reaction were searched. On a layer those were up to three sorts at what is left of the surface, and one attack on the inhibitor.", "known_errors": "Such calculations failed our test of whether they predict a measured selectivity. A kinetic rule, which we fixed beforehand, turned their energies into a call of growth on one surface, on the other, or with no selectivity. It was right for 22 of 50 published cases (44%), where always saying “no selectivity” is right for 25. Of the 25 selective cases it got 6 and had 3 backwards, and it called 9 of the other 25 selective. Where all the functionals agreed it was right for 19 of 38. On 24 further cases it got 11, as does that same guess. This tests the slabs, the energies and that rule together, and says nothing of any one energy's accuracy. The simpler comparisons of rates that are given here weren't tested themselves, and neither they nor the methods' agreement should be read as a forecast of whether or where a film grows. Each surface is one small, ideal patch, which is taken to stay as it is. A rate is that of the most reactive site that was found, however scarce, so a face with few such sites can seem as reactive as one with many. Steps, grain boundaries, dirt, later reactions, the precursor's decomposition in the gas and the growth of nuclei are left out, so a ratio of first steps' rates isn't a film's selectivity. This method's transition states missed our check against measurements: r²SCAN+rVV10 put 18 of 19, mostly of small molecules on silicon and metals, lower against the gas than experiments do, and was off by 0.38 eV on average (76% of their mean size, or 3.7 decades in a rate at 250 °C), and rev-vdW-DF2 by 0.30 eV (59%). A second check judged r²SCAN+rVV10's mean errors by pass marks that we fixed beforehand. Its measurements are mostly of small molecules, and its desorptions mostly of weakly bound ones, near 200 K. The 55 free-energy barriers to desorption from metals were 22% off, mostly too high, which passes, but is no better than guessing one value for all (rev-vdW-DF2 was 30% off, mostly too low, and misses). Without Au and Ag r²SCAN+rVV10's error is 32%, which would miss. The 31 on bare oxides and graphite were 18% off, which passes (rev-vdW-DF2 was 29% off, and misses). The 20 prefactors of desorption were 1.5 decades off, mostly too high, which only just passes, but is no better than guessing one value for all. The 16 free-energy barriers to a first reaction on metals were 26% off, mostly too low, which misses (rev-vdW-DF2 was 26% off, mostly too low, and misses). The 14 free-energy barriers to a layer's decomposition on metals were 51% off, mostly too high, which misses, and is no better than guessing one value for all (rev-vdW-DF2 was 50% off, and misses). The worst was four times too high, in a perfect layer that left its fragments no free site, and 3 more layers gave no value. The 10 chances that a precursor reacts at a collision were 4.2 decades off, too high in 8, which misses, and is no better than guessing one value for all (rev-vdW-DF2 was 4.0 decades off, too high in 8, and misses). About half of those references are our estimates from the dose that saturates a face, whereas the calculation is for its best site. The 12 chances that H₂ or CH₄ reacts at a collision with a metal were 1.6 decades off, too high in 12, which passes (rev-vdW-DF2 was 1.0 decades off, too high in 10, and passes). The 43 full layers' densities were 27% off, which misses. On metals the outcome was right for 42 of 43 molecules that react on heating, and 18 of 27 that leave whole, which misses. Another 5 of its slowest cases hadn't ended. No rate was checked for a precursor of Mo, Ru or Hf, on a native oxide, or for any precursor on a layer.", "definitions": "Energies are electronic ones, in eV, with no zero-point term. A binding energy, a top and a reaction energy count from the surface and the molecule apart, and are negative where they lie lower. A reaction's top is its highest saddle, or what stands in for one, and its products may lie higher still. Its barrier is that top above the whole molecule's bound state, as it's given. No barrier was searched between that state and the gas or a path's start, so the desorption barrier is taken as the binding's size. A reaction's values are those of the site where its path was followed, and its product may lie lower at another. A table of the fastest reaction's rates takes each method's own fastest at each temperature. But on a layer each reaction's way in from the gas was followed too, and gives the top where it's the harder step. A layer's loss counts from the intact layer, with any co-reactant apart. It's that of one of the better-held molecules, so a weaker one may go sooner, and the last ones later. A method that has no value for it is given r²SCAN+rVV10's in the fates. Those and the uptakes are a freshly dosed layer's, before any co-reactant. A star marks what is bound to the surface, and ·H a molecule or ligand that has taken up a hydrogen.", "rates": {"about": "Rates are by transition-state theory, from each named method's energies on r²SCAN+rVV10's structures, with a value for each temperature. The spread is the range of the methods' logarithms. rev-vdW-DF2 and optB88-vdW are close kin, so their agreement shows little. Gases are ideal, with their translation, rigid rotation, symmetry number and spin. Calculated vibrations are r²SCAN+rVV10's harmonic ones, of the whole molecule and of the surface's light atoms that it engages. A small imaginary one counts as real, and any under 50 cm⁻¹ is raised to that. Estimated vibrations come from a rule of ours, which turns a gas's rigid motions into soft vibrations and is fitted to calculated ones, so their prefactors are only typical ones. On 919 calculated states, most of them outside that fit, it misses the free energy's thermal part by 12% on average (about 13-fold in a rate at 280 °C), and by far more with bulky ligands, so it's shifted to match a like calculated state where there is one. For a bulky precursor that is bonded or reacting on an insulator's layer, that shift instead comes from fits of ours to how tightly its structure is held, made on about 4,000 calculated states. With each face left out in turn, they miss those states' thermal part by 5% on average (about threefold in a rate at 250 °C). They're less sure in the most crowded states, and at a top that is no saddle. Every site is taken to cover 0.2 nm², to match the calculated one, to ignore its neighbours and to trap each molecule that strikes it while it's empty. Desorption follows from that by detailed balance. “At once” marks a constant over kT/h, about 10¹³ s⁻¹, where this theory fails and no spread is given. A reaction's rate is how fast an unreacted site is converted for good, if that were its only reaction. A product can fall back until its by-product leaves, or until a further step uses it up, which is assumed to take a second. Only the time that a site spends unreacted is counted, so a rate can exceed that step's. A reaction with no barrier, whose product lies below the bound molecule, is taken straight from the gas, with no wait as that molecule, so its rate is an upper limit. A layer's group that leaves as a molecule counts as lost only once it's in the gas. An H atom that splits off an arriving molecule on a metal is assumed not to return. The rate includes the wait for a molecule, so it can't exceed the collisions, and methods that all reach that limit may still differ on the barrier. Tunnelling, other conformers and a weakly bound molecule's free gliding are left out, so the spread isn't the whole error. These are single steps on an ideal face, and not rates of growth.", "celsius": [150, 250, 350], "pressures_Pa": {"precursor": 10, "inhibitor": 100, "co-reactant": 100}}, "surfaces": {"Cu(111)": {"is": "bare Cu(111)", "work_function_eV": {"r²SCAN+rVV10": 4.93}}, "HfO₂": {"is": "amorphous HfO₂ with 6.7 OH per nm²", "note": "This is one patch of 1.2 nm² of one glass, whose sites differ from each other and from other patches'.", "slab's_band_edges_from_the_vacuum_eV": {"r²SCAN+rVV10": {"highest_filled": -5.69, "lowest_empty": -1.4}, "HSE06-D3(BJ)": {"highest_filled": -6.39, "lowest_empty": -1.07}}}}, "precursor_on_the_clean_surfaces": {"Cu(111)": {"cell": "0.88 nm², 64 atoms before the gas, 4×4 k-points and 540 eV", "doubts": ["Some of these results are doubtful; see the notes after them."], "whole_molecule": {"held_by": "5 bonds between its O and the face's Cu", "shortest_distances_Å": {"its O to the face's Cu": 1.96}, "its_most_stretched_bond": "N–O, by 22%", "bader_charge_of_the_bound_molecule_e": -1.46, "binding_energy_eV": {"r²SCAN+rVV10": -1.46, "rev-vdW-DF2": -0.7, "optB88-vdW": -1.02, "spread": "0.76 eV (52%)"}, "vibrations": "calculated", "desorption": {"log10_prefactor_per_second_at_250_C": 18.3, "log10_rate_constant_per_second": {"r²SCAN+rVV10": [1.0, 4.4, 6.6], "rev-vdW-DF2": [10.1, 11.7, 12.8], "optB88-vdW": [6.3, 8.6, 10.2], "spread": [9.1, 7.3, 6.2]}}}, "fastest_reaction_by_r²SCAN+rVV10_at_250_C": {"equation": "Hf(NO₃)₄ → HfN₄O₁₂*, with its ring open", "doubts": ["Some of these results are doubtful; see the notes after them."], "sort": "scission of its N–O bond", "bader_charge_of_the_gas's_atoms_at_its_end_e": -1.49, "reaction_energy_eV": {"r²SCAN+rVV10": -3.5, "rev-vdW-DF2": -2.69, "optB88-vdW": -3.04, "spread": "0.81 eV (23%)"}, "vibrations": "calculated", "notes_on_the_results": {"doubts": ["No barrier was found on the path to its product, so its rate is an upper limit.", "Its reaction energy is that of a lower form of the product, to which no way was calculated."]}}, "notes_on_the_results": {"doubts": ["The bound molecule has a bond far longer than in the gas (N–O, by 22%), so it's only loosely called whole."]}}, "HfO₂": {"cell": "1.19 nm², 105 atoms before the gas, 1×1 k-points and 540 eV", "doubts": ["Some of these results are doubtful; see the notes after them."], "whole_molecule": {"held_by": "1 bond between its Hf and the face's O, 1 bond between its O and the face's Hf and 3 hydrogen bonds between its O and the face's H", "shortest_distances_Å": {"its Hf to the face's O": 2.08, "its O to the face's Hf": 2.61, "its O to the face's H": 1.91}, "its_most_stretched_bond": "Hf–O, by 6%", "bader_charge_of_the_bound_molecule_e": -0.21, "binding_energy_eV": {"r²SCAN+rVV10": -2.53, "rev-vdW-DF2": -2.03, "optB88-vdW": -2.38, "HSE06-D3(BJ)": -2.46, "ωB97M-V": -2.56, "spread": "0.53 eV (21%)"}, "vibrations": "calculated", "desorption": {"log10_prefactor_per_second_at_250_C": 20.7, "log10_rate_constant_per_second": {"r²SCAN+rVV10": [-8.3, -2.8, 1.0], "rev-vdW-DF2": [-2.4, 2.0, 5.0], "optB88-vdW": [-6.6, -1.3, 2.2], "HSE06-D3(BJ)": [-7.5, -2.1, 1.5], "ωB97M-V": [-8.7, -3.1, 0.7], "spread": [6.3, 5.1, 4.3]}}}, "fastest_reaction_by_r²SCAN+rVV10_at_250_C": {"equation": "O–H* + Hf(NO₃)₄ → O–Hf(NO₃)₃* + HNO₃", "sort": "exchange of its NO₃ with the face's O–H", "lengths_at_its_top_Å": {"O–H, parting": 0.97, "H–O, forming": 1.98, "Hf–O, forming": 2.17}, "reaction_energy_with_the_by_product_in_the_gas_eV": {"r²SCAN+rVV10": -1.39, "rev-vdW-DF2": -1.08, "optB88-vdW": -1.32, "HSE06-D3(BJ)": -1.43, "ωB97M-V": -1.44, "spread": "0.36 eV (26%)"}, "desorption_barrier_of_the_by_product_eV": {"r²SCAN+rVV10": 0.4, "rev-vdW-DF2": 0.23, "optB88-vdW": 0.39, "HSE06-D3(BJ)": 0.26, "ωB97M-V": 0.46, "spread": "0.23 eV (58%)"}, "vibrations": "calculated", "log10_prefactor_per_second_at_250_C": 13.1}, "other_reactions": [{"equation": "Hf(NO₃)₄ → Hf(NO₃)₃* + NO₃* (one of its paths)", "doubts": ["Some of these results are doubtful; see the notes after them."], "r²SCAN+rVV10": {"reaction_energy_eV": -2.81}, "notes_on_the_results": {"doubts": ["At 250 °C its product mostly falls back.", "Its saddle is that of one stage of the reaction, and wasn't joined to the reactants and the product, so a higher one may lie on the way."]}}, {"equation": "Hf(NO₃)₄ → Hf(NO₃)₃* + NO₃* (one of its paths)", "notes_on_the_results": {"doubts": ["No path was found."]}}], "notes_on_the_results": {"doubts": ["The lowest pose, at -2.86 eV in r²SCAN+rVV10, has one of the molecule's own bonds open. It isn't taken as the bound molecule, as a reaction's path opens such a bond on its way. That can be easy, and a molecule that settles in that pose is held more firmly, and may face higher barriers, than is given.", "No result was reached for scission of its Hf–NO₃ bond, which might be fast."]}}}, "inhibitor_on_the_clean_surfaces": {"Cu(111)": {"cell": "0.88 nm², 64 atoms before the gas, 4×4 k-points and 510 eV", "whole_molecule": {"held_by": "no bond or hydrogen bond, going by distances", "shortest_distances_Å": {"its N to the face's Cu": 2.35}, "its_most_stretched_bond": "Si–N, by 3%", "bader_charge_of_the_bound_molecule_e": 0.01, "binding_energy_eV": {"r²SCAN+rVV10": -1.16, "rev-vdW-DF2": -0.77, "optB88-vdW": -0.94, "spread": "0.39 eV (34%)"}, "vibrations": "calculated", "desorption": {"log10_prefactor_per_second_at_250_C": 19.7, "log10_rate_constant_per_second": {"r²SCAN+rVV10": [6.9, 9.4, 11.0], "rev-vdW-DF2": [11.5, "at once", "at once"], "optB88-vdW": [9.5, 11.5, 12.8], "spread": [4.6, null, null]}}}, "fastest_reaction_by_r²SCAN+rVV10_at_250_C": {"equation": "SiMe₂(NMe₂)₂ → C₆H₁₇N₂Si* + H*, by C–H scission", "doubts": ["Some of these results are doubtful; see the notes after them."], "sort": "scission of one of its C–H bonds", "lengths_at_its_top_Å": {"C–H, parting": 1.96}, "bader_charge_of_the_gas's_atoms_at_its_end_e": -0.38, "reaction_energy_eV": {"r²SCAN+rVV10": -0.47, "rev-vdW-DF2": -0.07, "optB88-vdW": -0.18, "spread": "0.40 eV (85%)"}, "vibrations": "calculated", "log10_prefactor_per_second_at_250_C": 14.9, "notes_on_the_results": {"doubts": ["By r²SCAN+rVV10 at 250 °C its H could return within a second, so its rate holds only if that H is carried off.", "Its reaction energy is that of a lower form of the product, to which no way was calculated."]}}, "other_reactions": [{"equation": "SiMe₂(NMe₂)₂ → SiMe₂(NMe₂)* + NMe₂*", "doubts": ["Some of these results are doubtful; see the notes after them."], "r²SCAN+rVV10": {"reaction_energy_eV": -0.65}, "notes_on_the_results": {"doubts": ["At 250 °C its product mostly falls back.", "Another proposed path, which might be lower, came to nothing in DFT.", "On its path the molecule comes near its periodic image, so the values include that contact.", "Its reaction energy is that of a lower form of the product, to which no way was calculated."]}}]}, "HfO₂": {"cell": "1.19 nm², 105 atoms before the gas, 1×1 k-points and 540 eV", "whole_molecule": {"held_by": "1 bond between its N and the face's Hf", "shortest_distances_Å": {"its N to the face's Hf": 2.64}, "its_most_stretched_bond": "Si–N, by 5%", "bader_charge_of_the_bound_molecule_e": 0.03, "binding_energy_eV": {"r²SCAN+rVV10": -1.23, "rev-vdW-DF2": -0.95, "optB88-vdW": -1.27, "HSE06-D3(BJ)": -1.35, "ωB97M-V": -1.39, "spread": "0.44 eV (36%)"}, "vibrations": "calculated", "desorption": {"log10_prefactor_per_second_at_250_C": 19.9, "log10_rate_constant_per_second": {"r²SCAN+rVV10": [6.8, 9.3, 11.0], "rev-vdW-DF2": [10.1, 12.0, "at once"], "optB88-vdW": [6.4, 9.0, 10.7], "HSE06-D3(BJ)": [5.3, 8.1, 10.0], "ωB97M-V": [5.0, 7.8, 9.7], "spread": [5.1, 4.2, null]}}}, "fastest_reaction_by_r²SCAN+rVV10_at_250_C": {"equation": "O–H* + SiMe₂(NMe₂)₂ → O–SiMe₂(NMe₂)* + HNMe₂", "sort": "exchange of its NMe₂ with the face's O–H", "lengths_at_its_top_Å": {"O–H, parting": 1.02, "H–N, forming": 1.61, "Si–O, forming": 2.42}, "reaction_energy_with_the_by_product_in_the_gas_eV": {"r²SCAN+rVV10": -1.39, "rev-vdW-DF2": -1.27, "optB88-vdW": -1.4, "HSE06-D3(BJ)": -1.47, "ωB97M-V": -1.35, "spread": "0.20 eV (14%)"}, "desorption_barrier_of_the_by_product_eV": {"r²SCAN+rVV10": 0.76, "rev-vdW-DF2": 0.74, "optB88-vdW": 0.87, "HSE06-D3(BJ)": 0.85, "ωB97M-V": 0.75, "spread": "0.13 eV (17%)"}, "vibrations": "calculated", "log10_prefactor_per_second_at_250_C": 11.0}, "other_reactions": [{"equation": "SiMe₂(NMe₂)₂ → SiMe₂(NMe₂)* + NMe₂*", "doubts": ["Some of these results are doubtful; see the notes after them."], "r²SCAN+rVV10": {"reaction_energy_eV": -0.83}, "notes_on_the_results": {"doubts": ["At 250 °C its product mostly falls back.", "Its reaction energy is that of a lower form of the product, to which no way was calculated."]}}]}}, "inhibitor_layers": {"Cu(111)": {"form": "a layer of SiC₆H₁₇N₂ from SiMe₂(NMe₂)₂, held by C–Cu bonds (SiMe₂(NMe₂)₂ → SiC₆H₁₇N₂* + ½ H₂)", "molecules_in_the_cell": 3, "molecules_per_nm2": 2.0, "height_Å": 6.1, "bonds_to_the_face": {"C–Cu": {"for_each_molecule": 1.7, "mean_Å": 2.16}, "N–Cu": {"for_each_molecule": 0.7, "mean_Å": 2.19}}, "share_of_the_face_hidden_from_above": 0.95, "widest_opening_from_above_Å": 1.1, "widest_opening_with_one_missing_Å": 5.5, "energy_of_adding_the_first_eV": {"r²SCAN+rVV10": -0.42, "rev-vdW-DF2": 0.03, "optB88-vdW": -0.05, "spread": "0.45 eV (107%)"}, "notes_on_the_results": {"doubts": ["By r²SCAN+rVV10 this form wouldn't be taken up in 100 s at 100 Pa and then stay for a second, between 100 and 300 °C, so the layer may not form.", "At 200 °C, with the inhibitor at 100 Pa and what it gives off at 0.1 Pa, this layer's free energy is about 1.4 eV a cell above that of the clean face, by r²SCAN+rVV10 and a lone molecule's thermal terms. So it would fill only with more of the inhibitor, or less of that gas."]}}, "HfO₂": {"form": "a layer of SiC₄H₁₂N from SiMe₂(NMe₂)₂, held by Si–O bonds, in place of some of the face's H (SiMe₂(NMe₂)₂ + H* → SiC₄H₁₂N* + C₂H₇N)", "molecules_in_the_cell": 2, "molecules_per_nm2": 1.7, "height_Å": 3.8, "bonds_to_the_face": {"Si–O": {"for_each_molecule": 1.0, "mean_Å": 1.63}}, "hydrogen_bonds": {"the face's O–H to its N": {"for_each_molecule": 1.0, "mean_Å": 1.73}}, "share_of_the_face_hidden_from_above": 0.65, "widest_opening_from_above_Å": 3.9, "widest_opening_with_one_missing_Å": 8.4, "face's_protons_left_in_the_cell": {"O–H": 6}, "energy_of_adding_the_first_eV": {"r²SCAN+rVV10": -1.39, "rev-vdW-DF2": -1.26, "optB88-vdW": -1.4, "HSE06-D3(BJ)": -1.47, "ωB97M-V": -1.35, "spread": "0.21 eV (15%)"}, "loss_by_heat": {"equation": "C₄H₁₂NOSi* + H* → C₄H₁₃NOSi", "note": "In r²SCAN+rVV10 its top is crossed far faster than this, and the rate is set by the escape of what leaves.", "reaction_energy_with_the_by_product_adsorbed_eV": {"r²SCAN+rVV10": 0.96, "rev-vdW-DF2": 1.02, "optB88-vdW": 0.99, "HSE06-D3(BJ)": 0.99, "ωB97M-V": 0.86, "spread": "0.16 eV (17%)"}, "reaction_energy_with_the_by_product_in_the_gas_eV": {"r²SCAN+rVV10": 2.64, "rev-vdW-DF2": 2.44, "optB88-vdW": 2.71, "HSE06-D3(BJ)": 2.67, "ωB97M-V": 2.68, "spread": "0.27 eV (10%)"}, "vibrations": "calculated", "log10_rate_per_molecule_per_second": {"r²SCAN+rVV10": [-11.4, -5.6, -1.7], "rev-vdW-DF2": [-9.0, -3.6, 0.0], "optB88-vdW": [-12.2, -6.2, -2.2], "HSE06-D3(BJ)": [-11.7, -5.9, -1.9], "ωB97M-V": [-11.9, -6.0, -2.0], "spread": [3.2, 2.6, 2.2]}}, "loss_by_H₂O": {"equation": "C₄H₁₂NOSi* + H₂O → C₄H₁₃NOSi + OH*", "note": "In r²SCAN+rVV10 its top is crossed far faster than this, and the rate is set by the escape of what leaves.", "reaction_energy_with_the_by_product_adsorbed_eV": {"r²SCAN+rVV10": -0.1, "rev-vdW-DF2": -0.01, "optB88-vdW": -0.12, "HSE06-D3(BJ)": -0.01, "ωB97M-V": -0.11, "spread": "0.11 eV (110%)"}, "reaction_energy_with_the_by_product_in_the_gas_eV": {"r²SCAN+rVV10": 0.99, "rev-vdW-DF2": 0.94, "optB88-vdW": 1.13, "HSE06-D3(BJ)": 1.14, "ωB97M-V": 1.01, "spread": "0.20 eV (20%)"}, "vibrations": "calculated", "log10_rate_per_molecule_per_second": {"r²SCAN+rVV10": [-3.0, -0.9, 0.6], "rev-vdW-DF2": [-2.5, -0.4, 0.9], "optB88-vdW": [-4.8, -2.3, -0.6], "HSE06-D3(BJ)": [-4.9, -2.4, -0.7], "ωB97M-V": [-3.3, -1.1, 0.4], "spread": [2.4, 2.0, 1.6]}}}}, "precursor_on_a_full_layer": {"Cu(111)": "It wasn't calculated, since this layer isn't shown to stay at any of these temperatures, by any of the methods.", "HfO₂": {"cell": "1.19 nm², with 139 atoms in the slab and its layer, 1×1 k-points and a cutoff of 540 eV", "not_searched": ["The products of scission of its Hf–NO₃ bond didn't keep their bonds as DFT relaxed them."], "whole_molecule": {"held_by": "no bond or hydrogen bond, going by distances", "shortest_distances_Å": {"its O to an inhibitor's H": 2.36}, "height_of_its_Hf_above_the_undisturbed_layer's_highest_heavy_atom_Å": 0.5, "bader_charge_of_the_bound_molecule_e": -0.05, "binding_energy_eV": {"r²SCAN+rVV10": -0.64, "rev-vdW-DF2": -0.46, "optB88-vdW": -0.8, "HSE06-D3(BJ)": -0.66, "spread": "0.34 eV (53%)"}, "vibrations": "estimated", "desorption": {"log10_prefactor_per_second_at_250_C": 17.7, "log10_rate_constant_per_second": {"r²SCAN+rVV10": [11.4, 12.6, "at once"], "rev-vdW-DF2": ["at once", "at once", "at once"], "optB88-vdW": [9.5, 11.0, 12.1], "HSE06-D3(BJ)": [11.1, 12.4, "at once"]}}}, "fastest_reaction_by_r²SCAN+rVV10_at_250_C": {"equation": "O–H* + Hf(NO₃)₄ → O–Hf(NO₃)₃* + HNO₃", "doubts": ["Some of these results are doubtful; see the notes after them."], "sort": "exchange of its NO₃ with the face's O–H", "lengths_at_its_top_Å": {"O–H, parting": 2.33, "H–O, forming": 0.99, "Hf–O, forming": 2.12}, "reaction_energy_with_the_by_product_in_the_gas_eV": {"r²SCAN+rVV10": -1.47, "rev-vdW-DF2": -1.11, "optB88-vdW": -1.47, "HSE06-D3(BJ)": -1.43, "spread": "0.36 eV (24%)"}, "desorption_barrier_of_the_by_product_eV": "The products lie under 0.1 eV higher apart than where the path ended, which may be a strained state.", "vibrations": "estimated", "notes_on_the_results": {"doubts": ["Its saddle is so flat that the precursor's and the reacting atoms' vibrations show no unstable mode, so it may be only a shoulder.", "Other bonds changed too, or an inhibitor was pushed up, and the energies include that."]}}, "other_reactions": [{"equation": "O–[C₄H₁₂NSi]* + Hf(NO₃)₄ → O–Hf(NO₃)₃* + [C₄H₁₂NSi]NO₃, where the inhibitor's group is in square brackets", "doubts": ["Some of these results are doubtful; see the notes after them."], "r²SCAN+rVV10": {"reaction_energy_with_the_by_product_in_the_gas_eV": -0.07}, "notes_on_the_results": {"doubts": ["Its saddle wasn't followed down to the reactants and the products."]}}]}}, "precursor_on_a_layer_with_one_molecule_missing": {"Cu(111)": "It wasn't calculated, since this layer isn't shown to stay at any of these temperatures, by any of the methods."}, "comparison": {"about": "These are calculated steps on ideal slabs, and no forecast of whether or where a film grows, even where the methods agree. A rule that we built on such steps called 22 of 50 published cases of selective deposition rightly (44%), where always saying “no selectivity” gets 25. What follows comes from the same states as the rates above. The precursor's uptake is how often an empty site gains it for at least a second. Where the bound molecule stays that long, every collision is assumed to count, less any that a calculated saddle before that state turns back. Otherwise it's the collisions times the chance of its likeliest reaction that leaves its central atom there. It has a range where a product can fall back or carry that atom off, or where the whole molecule, if it ignored its neighbours, would fill most sites but leaves within a second, as the further step that uses that state up takes a second or no time. Where r²SCAN+rVV10 has a by-product leave within that second, its calculated exit is the further step, and gives no range. By our own criterion the inhibitor stays where a lone molecule takes the layer's form within 100 s at 100 Pa, and then can't return to the gas within a second. A form that loses an H to a metal, or an acidic one to a bare metallic nitride's N or a metal's adsorbed O (whose hop to the metal is assumed), stays instead unless it's over 0.2 eV uphill in free energy, with that H adsorbed or gone as H₂ at 0.1 Pa, and always where we lack the H's energy. The layer is then taken to be complete, unless heat removes one of its molecules, or takes one over the top of a scission on a metal (other than a β hydrogen's), within a second, which may only thin it, and the precursor then has no rate. Nor has it where a form that wouldn't last crosses such a top, or loses one of two fragments other than H, sooner than it returns to the gas. Otherwise, where no form stays the surface is taken to be clean, though a few molecules may still break there, and where only another form does, whose layer wasn't calculated, the precursor has no rate. A layer is full by our own cut-off on what a further molecule gains, and a missing molecule's site is as it was before the inhibitor came. Further bonds, cross-links and reactions of a molecule's leftover ligands are left out, and only a few sorts of loss were searched. A form that has given off a by-product is assumed not to return, though on a hydroxylated oxide it might, by taking a neighbouring OH's proton.", "the_inhibitor's_fate": {"Cu(111)": {"r²SCAN+rVV10": ["has no known fate (its layer's energies and a lone molecule's disagree)", "doesn't stay", "doesn't stay"], "rev-vdW-DF2": ["doesn't stay", "doesn't stay", "doesn't stay"], "optB88-vdW": ["doesn't stay", "doesn't stay", "doesn't stay"]}, "HfO₂": {"r²SCAN+rVV10": ["stays", "stays", "stays"], "rev-vdW-DF2": ["stays", "stays", "stays"], "optB88-vdW": ["stays", "stays", "stays"], "HSE06-D3(BJ)": ["stays", "stays", "stays"], "ωB97M-V": ["stays", "stays", "stays"]}}, "log10_of_the_precursor's_uptake_on_Cu(111)_over_that_on_HfO₂": {"without the inhibitor": {"r²SCAN+rVV10": [0.0, 0.0, 0.0], "rev-vdW-DF2": [0.0, 0.0, 0.1], "optB88-vdW": [0.0, 0.0, 0.0], "spread": [0.0, 0.0, 0.1]}}, "at_250_C": {"the inhibitor": "By r²SCAN+rVV10, on Cu(111) the inhibitor doesn't stay, and on HfO₂ it stays. On HfO₂ H₂O removes a better-held molecule of the layer in about 10^1 s (C₄H₁₂NOSi* + H₂O → C₄H₁₃NOSi + OH*, +1.0 eV). What that leaves can differ from the calculated gap. On HfO₂ one more molecule would still lower the free energy, by about 0.7 eV, so a real layer may be denser, and may block better. On HfO₂ each of its molecules keeps a reactive group on its Si, whose further reactions are left out. The film's own surface is like HfO₂, so in this model further doses of the inhibitor would fare on the film as they do there.", "without the inhibitor": "By r²SCAN+rVV10, on Cu(111) the precursor is taken up by reacting (Hf(NO₃)₄ → HfN₄O₁₂*, with its ring open), at about 10^4 s⁻¹. On Cu(111) DFT didn't search for a barrier on the way to that path's start, so the rate may be too high. On HfO₂ the precursor binds by 2.5 eV and stays, and is assumed to be taken up at every collision, which is an upper limit, as any barrier on its way in is left out. Its calculated uptake is within tenfold on the two by all 3 methods. It's over 1 s⁻¹ on both by all 3 methods."}}, "run_times": {"about": "Measured hours of all the calculations that this pair draws on, most of which other records share. A card is a GPU.", "programs": ["dft", "dft", "PET-MAD-S 1.6.0", "dft-python", "simple-dftd3 1.7"], "r²SCAN+rVV10": {"core_hours": 1283.1, "card_hours": 0.11}, "rev-vdW-DF2": {"core_hours": 78.62}, "optB88-vdW": {"core_hours": 72.7}, "HSE06-D3(BJ)": {"core_hours": 163.78, "card_hours": 0.23}, "ωB97M-V": {"core_hours": 355.36, "card_hours": 0.4}, "searches, and other runs": {"core_hours": 678.6, "card_hours": 0.32}}}